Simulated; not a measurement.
{"formula": "CuCrO2", "space_group": "R-3m", "property": "the optical frequencies, with the atoms that move in each", "method": {"name": "lattice dynamics at Γ, starting from the crystal as relaxed in r²SCAN+D4", "program": "our DFT code", "run_in": "r²SCAN+D4", "as_run": ["Our DFT code calculated the vibrations at Γ from displacements in r²SCAN+D4, for the relaxed crystal, in its magnetic order and averaged over that order's domains."], "in_general": "The harmonic frequencies at the zone centre of the primitive cell are calculated in the ground state's own method and magnetic order, for a metal or an insulator. They leave out the longitudinal shift, anharmonicity and the rest of the zone, so they can't show that a crystal is stable. Against 15 or more crystals' measurements, r²SCAN's and HSE06's highest frequency was typically 2 or 3% off, more if soft. Our DFT code gives the force constants, or VASP the forces on displaced atoms, from which our own scripts take them. The scripts impose the crystal's symmetry and the acoustic sum rule, and find the modes."}, "notes": ["Our DFT code calculated the vibrations at Γ from displacements in r²SCAN+D4, for the relaxed crystal, in its magnetic order and averaged over that order's domains."], "structure": {"cell": {"a": 2.945, "c": 17.109}, "sites": [["Cu", "3a", 0, 0, 0], ["Cr", "3b", 0, 0, 0.5], ["O", "6c", 0, 0, 0.1072]], "relaxed_in": "r²SCAN+D4", "starting_structure": "a measured one from the Crystallography Open Database"}, "values": {"lowest_optical_vibration_at_Γ_in_cm⁻¹": 143, "highest_vibration_at_Γ_without_the_longitudinal_shift_in_cm⁻¹": 707}, "notes_on_the_results": {"notes": ["Optical vibrations at Γ in cm⁻¹, each with the element that has the largest share of its kinetic energy: 143 (×2, 56% Cu), 384 (53% Cr), 459 (×2, 100% O), 508 (×2, 67% O), 698 (78% O), 707 (100% O). In a polar crystal these are the transverse frequencies.", "Each element's frequency in cm⁻¹, if one of its atoms moved in every primitive cell, all in step, with the other atoms held, as a root mean square over sites and directions: Cu 218, Cr 325 and O 525. That leaves out the forces between an atom and its own copies, the nearest 2.9 Å away, so an atom that moved alone could be far faster. The root mean square of all the frequencies at Γ, with the three acoustic ones as zero, is 420 cm⁻¹."]}, "run_times": {"this_calculation": ["Our DFT code, r²SCAN+D4 finite-difference Γ-point phonons with their ground state (16 atoms, 90 k-points, spin-polarised): 8.6 min on 16 vCPUs (AMD EPYC)."]}}